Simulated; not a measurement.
{"formula": "Y6Ge2PSe3", "space_group": "C2/m", "property": "plasma frequency and Fermi velocity", "method": {"name": "r²SCAN", "program": "The DFT code and BoltzTraP2 26.3.1", "known_error": "In our tests on 28 metals, its plasma frequencies missed the measured ones by 13% in the median and were mostly too high, most of all in the magnets Fe and FeSn, at 1.7 and 2.6 times the measured."}, "notes": ["BoltzTraP2 interpolated the bands from 205 irreducible k-points. The sums over the Fermi surface are at 300 K, without spin–orbit coupling. The plasma frequency is Drude's, unscreened. All electrons are taken to have one mean free path λ, which isn't calculated. Correlations that make electrons heavier are left out."], "values": {"plasma_frequency_eV": 3.13, "rms_fermi_velocity_1e5_m_per_s": 7.16, "resistivity_times_mean_free_path_1e-16_ohm_m2": 37.1, "lowest_plasma_frequency_eV": 2.65, "highest_plasma_frequency_eV": 3.46, "resistivity_times_mean_free_path_along_best_axis_1e-16_ohm_m2": 31.6, "resistivity_times_mean_free_path_along_worst_axis_1e-16_ohm_m2": 48.8}, "structure": {"cell": {"a": 17.952, "b": 4.1, "c": 8.236, "beta": 103.63}, "sites": [["Y", "4i", 0.1623, 0, 0.091], ["Y", "4i", 0.1696, 0, 0.5751], ["Y", "4i", 0.4958, 0, 0.7607], ["Ge", "4i", 0.334, 0, 0.6686], ["P", "2a", 0, 0, 0], ["Se", "2c", 0, 0, 0.5], ["Se", "4i", 0.3344, 0, 0.166]], "relaxed_in": "r²SCAN", "starting_structure": "a calculated one from the Alexandria database"}, "ground_state": {"method": "r²SCAN", "program": "dft", "energy_above_hull_meV_per_atom": 1, "magnetic_order": "none"}, "notes_on_the_results": {"notes": ["The plasma frequency is 3.46 eV along b, 3.22 at 7° from the normal to the ab plane and 2.65 at 7° from a, with a root mean square of 3.13. On their own k-mesh, these sums have 0.18 states per eV and atom at the Fermi level.", "The resistivity times λ is 31.6 × 10⁻¹⁶ Ω m² along b, 34.9 at 9° from the normal to the ab plane and 48.8 at 9° from a, with a harmonic mean of 37.1."]}, "run_times": {"this_property": ["r²SCAN single point with band energies, 3 runs (12 atoms, 160 k-points): from 16 s (bands at 85 k-points) to 21 s (bands at 320 k-points) on 16 vCPUs (AMD EPYC), summing to 53 s.", "BoltzTraP2, band interpolation and Boltzmann transport, 2 runs (12 atoms, 3 bands): 4 s (85 irreducible k-points) and 4 s (205 irreducible k-points) on 4 vCPUs (AMD EPYC).", "Together these used 15 vCPU-minutes."]}}